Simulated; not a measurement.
{"formula": "Sr2Mn2Cu15", "space_group": "R-3m", "property": "relaxed structure and formation energy", "method": {"name": "r²SCAN", "program": "dft", "known_error": "On magnetic metals in our tests, it missed measured formation enthalpies by 0.08 eV per atom and volumes by 2% on average. Its competing phases and elements may have used any of our builds. Put on one zero, their energies agreed within 0.13 meV per atom in nine of ten, but about one magnetic run in fifty ended in another state."}, "notes": ["A learned potential took the relaxation's first steps, and DFT finished it. No distortion of lower symmetry was looked for, except any that an order of spins or orbitals brings, so the crystal may be unstable against one.", "The hull is built from a list of measured and predicted phases of these elements, in the same method. Most of those were relaxed by a learned potential and then loosely by DFT, which in a few left the potential's cell as it was.", "In our tests the cohesive energies of 22 transition metals missed by 0.4 eV per atom on average, and a compound carries its elements' errors in proportion.", "The states at the Fermi level are averaged over about 0.1 eV.", "A label such as Cu1 counts that element's sites, in the structure's order.", "Our list of phases has no other structure of this formula, so none was compared.", "r²SCAN can give a metal moments that are too large, or that the real one lacks, and can choose the wrong order."], "structure": {"cell": {"a": 8.652, "c": 12.688}, "sites": [["Sr", "6c", 0, 0, 0.3473], ["Mn", "6c", 0, 0, 0.0961], ["Cu", "9d", 0.5, 0, 0.5], ["Cu", "18f", 0.2888, 0, 0], ["Cu", "18h", 0.1634, 0.8366, 0.176]], "relaxed_in": "r²SCAN", "before_relaxation": {"source": "a calculated one from the Alexandria database", "space_group": "R-3m", "cell": {"a": 8.747, "c": 12.813}, "sites": [["Sr", "6c", 0, 0, 0.3461], ["Mn", "6c", 0, 0, 0.0971], ["Cu", "9d", 0.5, 0, 0.5], ["Cu", "18f", 0.2875, 0, 0], ["Cu", "18h", 0.1633, 0.8367, 0.1768]]}}, "values": {"formation_energy_eV_per_atom": -0.024, "energy_above_hull_meV_per_atom": 29, "cohesive_energy_eV_per_atom": 3.63, "band_gap_eV": 0.0, "states_at_fermi_level_per_eV_per_atom": 0.41, "unenhanced_sommerfeld_coefficient_mJ_per_K2_per_mol_of_atoms": 0.97, "density_g_per_cm3": 7.5, "volume_Å3_per_atom": 14.43, "magnetic_order": "antiferromagnetic", "kind_of_order_is_decided_in_this_method": true, "net_moment_μB_per_formula_unit": 0.0, "dimensions_of_bonding": 3, "is_polar": false, "nearest_neighbours_Å": {"Mn–Mn": 2.44, "Cu–Cu": 2.48, "Sr–Cu": 3.1}, "neighbours": {"Sr": "18 Cu at 3.10 to 3.39 Å, 1 Mn at 3.19 Å and 1 Sr at 3.87 Å", "Mn": "1 Mn at 2.44 Å, 12 Cu (6 at 2.65 and 6 at 2.78 Å) and 1 Sr at 3.19 Å", "Cu1": "8 Cu at 2.48 Å, 2 Mn at 2.65 Å and 2 Sr at 3.39 Å [icosahedron]", "Cu2": "8 Cu at 2.48 to 2.71 Å, 2 Mn at 2.78 Å and 2 Sr at 3.10 Å [distorted icosahedron]", "Cu3": "8 Cu at 2.48 to 2.71 Å, 1 Mn at 2.65 Å and 3 Sr (1 at 3.13 and 2 at 3.27 Å) [distorted icosahedron]"}, "lowest_mixture_of_other_formulas": [{"formula": "SrCu13", "space_group": "Fm-3c", "share_of_atoms": 0.59, "formation_energy_eV_per_atom": -0.031, "structure_is_by_analogy": true}, {"formula": "SrCu3", "space_group": "R-3m", "share_of_atoms": 0.253, "formation_energy_eV_per_atom": -0.062, "structure_is_from": "OQMD"}, {"formula": "Mn2Cu", "space_group": "I4/mmm", "share_of_atoms": 0.158, "formation_energy_eV_per_atom": -0.118, "structure_is_from": "our own calculations"}], "energy_above_that_mixture_meV_per_atom": 29}, "notes_on_the_results": {"notes": ["The formation energy is relative to fcc Sr (ferromagnetic in r²SCAN, unlike the real metal; the moments lower that metal by about 8 meV per Sr atom), antiferromagnetic δ-Mn (lower in r²SCAN than its usual form) and fcc Cu."]}, "run_times": {"relaxation_and_ground_state": ["The learned potential PET-OMat, first guess at the structure, which DFT may not use (19 atoms): 16 s on 4 vCPUs (AMD EPYC).", "r²SCAN single point (19 atoms, 50 k-points, spin-polarised): 12 s on 4 vCPUs (AMD EPYC).", "r²SCAN single point, 12 runs (spin-polarised): from 11 s (19 atoms, 175 k-points, light settings) to 2.2 min (38 atoms, 108 k-points, light settings) on 16 vCPUs, summing to 8.8 min.", "r²SCAN relaxation, 3 runs (19 atoms, spin-polarised): from 30 s (175 k-points, 5 steps) to 2.5 min (400 k-points, 4 steps) on 16 vCPUs, summing to 4.8 min.", "r²SCAN single point with band energies (19 atoms, 400 k-points, bands at 98 k-points, spin-polarised): 98 s on 16 vCPUs (Intel Xeon).", "Together these used 4.1 vCPU-hours."]}}